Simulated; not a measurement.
{"formula": "MgMo2Si2", "space_group": "P4/mbm", "property": "surface energy and work function", "of": {"face": "(1 0 0)", "termination": "half a plane of Mg, with Si at 0.85 Å beneath it as cut"}, "method": {"name": "r²SCAN on a slab", "program": "dft", "known_error": "In our r²SCAN tests, work functions were 0.2 eV too low on average and up to 0.7 (37 faces of 16 crystals), and five elements' mean surface energies within 21% of measurement; compounds' are untested."}, "notes": ["The surface stress is rough: in our test on one face of a metal, it went from 0.8 to 1.9 N/m with the mesh and the thickness.", "The cut leaves half of one plane on each side, and a face that ends in a whole plane can have very different values.", "The slab is bare and stoichiometric. A learned potential (PET-OMat) chose its cut and starting positions, from which r²SCAN relaxed it. A reconstruction may have been missed, and no other thickness was tried."], "caution": "The crystal's structure or ground state is in some doubt; see the notes after the results.", "values": {"surface_energy_J_per_m2": 2.2, "work_function_eV": 3.92, "tensile_surface_stress_averaged_over_directions_N_per_m": 2.6, "outer_atoms_move_out_from_slab_middle_A": {"Mg": 0.05}}, "structure": {"cell": {"a": 6.605, "c": 3.324}, "sites": [["Mg", "2a", 0, 0, 0], ["Mo", "4h", 0.1668, 0.6668, 0.5], ["Si", "4g", 0.3716, 0.8716, 0]], "relaxed_in": "r²SCAN", "starting_structure": "a calculated one from the Alexandria database", "slab": {"atoms": 40, "thickness_A": 13.2, "surface_cell": {"a": 3.32, "b": 13.21, "gamma": 90.0}}}, "ground_state": {"method": "r²SCAN", "program": "dft", "energy_above_hull_meV_per_atom": 3, "magnetic_order": "none"}, "notes_on_the_results": {"notes": ["The cut breaks 18.2 Mg–Mo (2.97 Å), 18.2 Mo–Si (2.57 Å), 9.1 Mg–Si (2.60 Å), 4.6 Mo–Mo (3.12 Å) and 4.6 Si–Si (2.40 Å) bonds per nm², for the two new faces together.", "Another cut of this face gives 2.2 J/m², as the mean of its two sides.", "The remaining notes are on the crystal's structure and ground state.", "The ground state's bands, in r²SCAN, touch or overlap only slightly, and that functional can close a real gap."]}, "run_times": {"this_property": ["The learned potential PET-OMat, first guess at the structure, which DFT may not use (10 atoms): 12 s on 4 vCPUs (AMD EPYC).", "The learned potential PET-OMat, screening and relaxations of candidate slabs, 4 runs (at most 112 atoms): from 29 s (1 face) to 3.1 min (11 faces) on 16 vCPUs, summing to 5.1 min.", "r²SCAN relaxation in a fixed cell, 7 runs (cell with vacuum): from 24 s (40 atoms, 33 k-points, 6 steps) to 2.4 min (60 atoms, 22 k-points, 6 steps) on 16 vCPUs, summing to 6.4 min.", "r²SCAN single point, 12 runs: from 8 s (10 atoms, 1,530 k-points) to 96 s (40 atoms, 81 k-points, cell with vacuum) on 16 vCPUs, summing to 7.7 min.", "Together these used 5.1 vCPU-hours.", "These runs were for 7 cuts of its faces together."]}}